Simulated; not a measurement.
{"formula": "Rb3KCr2Cl9", "space_group": "P-3m1", "property": "refractive index and optical absorption", "method": {"name": "r²SCAN+U+rVV10 by independent particles, moved to HSE06's gap, without excitons, local fields, phonons or spin–orbit coupling", "program": "dft", "known_error": "We have no test on magnets, and in our tests on 54 other crystals with direct gaps over 1.2 eV, it missed the refractive index measured below the gap by 3% on average."}, "notes": ["In a magnet one shift for all transitions is crude, and those within an ion's own shell, which colour many such crystals, are missing. Its magnetic order, with its orbitals, has less symmetry than the given structure, and so adds to any difference between polarisations. Domains, or warmth, would average that part out.", "HSE06 can hold up moments and open a false gap in a compound that is really a metal, as many with one d electron or a mixed valence are.", "The onsets share the error of HSE06's gap. In our tests on 44 magnetic insulators of 3d metals, HSE06 missed the measured gap, mostly an edge of absorption, by 0.7 eV on average, and was usually too wide.", "The remaining notes are on the crystal's structure and ground state.", "In our tests on five chlorides and bromides, the gap in r²SCAN with a U was up to 1.5 eV too narrow.", "r²SCAN+U+rVV10 can choose the wrong magnetic order, or give one to a crystal that really has none."], "caution": "Some of these results are doubtful; see the notes after them.", "values": {"refractive_index_at_long_wavelengths": 2.47, "electronic_permittivity": 6.09, "refractive_index_at_589_nm": 1.47, "refractive_index_at_589_nm_by_polarisation": {"across c": 1.49, "along c": 1.42}, "birefringence_at_long_wavelengths": 1.385, "birefringence_at_589_nm": 0.812, "abbe_number": null, "onset_of_direct_absorption_at_1_per_μm_eV": 0.56, "onset_above_band_gap_eV": 0.01, "onset_of_direct_absorption_at_10_per_μm_eV": 0.69, "direct_absorption_at_589_nm_per_μm": 0.85, "efficiency_of_an_ideal_solar_cell_0.5_μm_thick_by_direct_absorption_percent": 14.4}, "structure": {"cell": {"a": 7.09, "c": 9.46}, "sites": [["Rb", "1a", 0, 0, 0], ["Rb", "2d", "1/3", "2/3", 0.3003], ["K", "1b", 0, 0, 0.5], ["Cr", "2d", "1/3", "2/3", 0.848], ["Cl", "3e", 0.5, 0, 0], ["Cl", "6i", 0.1747, 0.8253, 0.7083]], "relaxed_in": "r²SCAN+U+rVV10 (U = 1 eV on Cr)", "starting_structure": "a calculated one from the Alexandria database"}, "ground_state": {"method": "r²SCAN+U+rVV10", "program": "dft", "energy_above_hull_meV_per_atom": 48, "magnetic_order": "ferromagnetic", "kind_of_order_is_decided_in_this_method": false}, "notes_on_the_results": {"notes": ["Every transition is moved up by 0.23 eV, which makes the least direct gap 0.55 eV, as in HSE06. That is also its band gap.", "The transition across r²SCAN+U+rVV10's least direct gap, at L, is weak: its Kane energy 2|p|²/m is 0.54 eV, as a mean over polarisations (0.66 across c and 0.29 along c). No transition at that point up to 3.0 eV higher has a mean Kane energy of 1 eV.", "Some polarisation reaches 1 per μm at 0.55 eV, and at 0.77 eV all of them do, a spread of 0.22 eV. By axis, it is first reached at 0.56 eV across c and 0.58 eV along c.", "Up to 8 eV, the mean ε₂, smoothed by 0.1 eV, has peaks of 8.5 at 0.8 eV, 2.1 at 1.3 eV, 0.62 at 3.5 eV and 2.9 at 5.9 eV.", "Light of 589 nm lies above the direct gap, so the index there is the real part of a complex one, which we haven't tested and which can change fast with the wavelength. The mean index rises by 0.2993 from 656 to 486 nm, for an Abbe number of 1.6, which doesn't count, since the crystal absorbs at or near those wavelengths.", "Sunlight (AM1.5G) offers 65.0 mA/cm² above the band gap of 0.55 eV, of which a film 500 nm thick on a mirror, with no reflection at its front, absorbs 55.8. With only the radiative loss of a perfect absorber with that gap, a film's efficiency would be 14.4%.", "The order of its spins splits polarisations that the given structure makes alike, so the spread of the onsets is unsure, and the birefringence may owe something to that order.", "Where absorption is strong near so narrow a direct gap, a small error in that gap changes the index greatly, even at long wavelengths. So the index, the permittivity and any birefringence may be far off.", "The remaining notes are on the crystal's structure and ground state.", "The magnetic order is undecided, since the lowest states are too close to rank with confidence.", "In its magnetic order, a distortion strains the crystal by up to 1.2% and shifts atoms by up to 0.04 Å, which is averaged out in the structure that is given."]}, "run_times": {"this_property": ["HSE06 single point with band energies (15 atoms, 18 k-points, bands at 6 k-points, spin-polarised): 46 s on 16 vCPUs (Intel Xeon).", "PBEsol+U single point (15 atoms, 9 k-points, spin-polarised): 8 s on 4 vCPUs (Intel Xeon).", "HSE06 single point (15 atoms, 18 k-points, spin-polarised): 23 s on 16 vCPUs (AMD EPYC).", "r²SCAN+U+rVV10 single point with independent-particle optics (15 atoms, 96 k-points, 24-point k-mesh for the optics, 151 bands, k·p interpolation between the k-points, spin-polarised): 94 s on 16 vCPUs (Intel Xeon).", "r²SCAN+U+rVV10 single point with independent-particle optics (15 atoms, 96 k-points, 1 k-point for the optics, 30 empty bands, spin-polarised): 65 s on 16 vCPUs (Intel Xeon).", "Together these used 61 vCPU-minutes."]}}